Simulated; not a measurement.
{"formula": "Cu3TaTeSe2S", "space_group": "Cm", "property": "Seebeck coefficient against doping and temperature", "of": {"carriers": "holes"}, "method": {"name": "Boltzmann equation at a constant relaxation time, on r²SCAN's bands with spin–orbit coupling", "program": "The DFT code and BoltzTraP2 26.3.1", "known_error": "In our only tests with gaps over 1 eV in r²SCAN, on three oxides and TiCoSb, whose gaps reach 2.2 eV, it fell short of all 14 measured coefficients, typically by a third."}, "notes": ["BoltzTraP2 interpolated the bands from 440 k-points that symmetry leaves distinct, and misses further points near the edges by about 1 meV.", "Each mass is that of one parabolic band with as many holes and the same conductivity or Seebeck coefficient.", "The values without an axis are for grains of all orientations side by side. In so low a symmetry the axes are the conductivity's principal ones, which are found anew at each doping and temperature.", "While one sign of carrier conducts, the coefficient depends on how the relaxation time changes with energy, and not on its length. The second set of values has scattering in proportion to the density of states, which in doped crystals missed measurements by more, nearly always falling short, and sometimes had the wrong sign.", "Doping only moves the Fermi level in the static crystal's bands, which is crude at 10²¹ per cm³. Phonon drag and polarons are left out, and whether the crystal can be so doped or so heated isn't calculated.", "The remaining notes are on the crystal's structure and ground state.", "r²SCAN puts Cu's and Ag's filled d levels too high, so such a compound's gap is typically 0.6 to 1.1 eV too narrow, and can close."], "caution": "Some of these results are doubtful; see the notes after them.", "structure": {"cell": {"a": 8.033, "b": 8.074, "c": 5.712, "beta": 92.48}, "sites": [["Cu", "2a", 0, 0, 0], ["Cu", "4b", 0.2443, 0.2432, 0.4933], ["Ta", "2a", 0.992, 0, 0.4983], ["Te", "2a", 0.7204, 0, 0.2189], ["Se", "4b", 0.4995, 0.2533, 0.7441], ["S", "2a", 0.2235, 0, 0.2729]], "relaxed_in": "r²SCAN", "starting_structure": "a calculated one from the Materials Project"}, "values": {"net_doping_per_cm3": [1e+18, 1e+19, 1e+20, 1e+21], "seebeck_coefficient_microvolt_per_K": {"300 K": [427, 237, 102, 57], "600 K": [564, 370, 204, 104], "900 K": [664, 468, 284, 144]}, "seebeck_coefficient_with_scattering_by_density_of_states_microvolt_per_K": {"300 K": [360, 172, 31, 1], "600 K": [460, 265, 93, 7], "900 K": [537, 340, 155, 27]}, "seebeck_coefficient_by_axis_microvolt_per_K": {"best conducting": {"300 K": [429, 238, 101, 56], "600 K": [558, 364, 196, 106], "900 K": [655, 459, 276, 147]}, "second": {"300 K": [424, 234, 100, 60], "600 K": [563, 369, 206, 110], "900 K": [668, 472, 289, 150]}, "third": {"300 K": [428, 239, 107, 54], "600 K": [572, 378, 212, 98], "900 K": [672, 475, 288, 135]}}, "conductivity_over_relaxation_time_1e18_per_ohm_m_s": {"300 K": [0.043, 0.41, 3.4, 25], "600 K": [0.034, 0.34, 3.0, 22], "900 K": [0.027, 0.26, 2.5, 19]}, "conductivity_over_relaxation_time_by_axis_1e18_per_ohm_m_s": {"best conducting": {"300 K": [0.051, 0.49, 4.1, 28], "600 K": [0.04, 0.39, 3.5, 25], "900 K": [0.03, 0.3, 2.8, 21]}, "second": {"300 K": [0.041, 0.39, 3.1, 24], "600 K": [0.032, 0.31, 2.8, 22], "900 K": [0.025, 0.25, 2.3, 18]}, "third": {"300 K": [0.037, 0.36, 3.0, 23], "600 K": [0.031, 0.3, 2.8, 21], "900 K": [0.025, 0.25, 2.3, 17]}}, "undoped_seebeck_coefficient_microvolt_per_K": {"900 K": 225}, "undoped_seebeck_coefficient_with_scattering_by_density_of_states_microvolt_per_K": {"900 K": 707}, "undoped_seebeck_coefficient_by_axis_microvolt_per_K": {"best conducting": {"900 K": 256}, "second": {"900 K": 162}, "third": {"900 K": 255}}, "undoped_conductivity_over_relaxation_time_1e18_per_ohm_m_s": {"900 K": 0.00063}, "undoped_conductivity_over_relaxation_time_by_axis_1e18_per_ohm_m_s": {"best conducting": {"900 K": 0.00069}, "second": {"900 K": 0.00062}, "third": {"900 K": 0.00058}}, "undoped_carriers_of_each_sign_per_cm3": {"900 K": 1.5e+16}, "fermi_level_below_the_valence_band_top_eV": {"300 K": [-0.06, 0.0, 0.11, 0.3], "600 K": [-0.2, -0.07, 0.07, 0.27], "900 K": [-0.37, -0.19, 0.0, 0.23]}, "conductivity_mass_in_electron_masses": {"300 K": [0.66, 0.68, 0.83, 1.1], "600 K": [0.83, 0.84, 0.93, 1.3], "900 K": [1.1, 1.1, 1.1, 1.5]}, "seebeck_mass_in_electron_masses": {"300 K": [0.6, 0.61, 0.8, 1.9], "600 K": [0.86, 0.88, 1.1, 1.9], "900 K": [1.3, 1.3, 1.4, 1.9]}, "highest_power_factor_over_relaxation_time_1e10_W_per_m_K2_s": {"300 K": 8.1, "600 K": 24, "900 K": 40}, "doping_at_that_power_factor_per_cm3": {"300 K": 1e+21, "600 K": 1e+21, "900 K": 1e+21}, "seebeck_coefficient_at_that_power_factor_microvolt_per_K": {"300 K": 57, "600 K": 104, "900 K": 144}, "with_a_coefficient_of_at_least_100_microvolt_per_K": {"highest_power_factor_over_relaxation_time_1e10_W_per_m_K2_s": {"300 K": 3.7}, "doping_at_that_power_factor_per_cm3": {"300 K": 1e+20}, "seebeck_coefficient_at_that_power_factor_microvolt_per_K": {"300 K": 100}}, "gap_of_these_bands_eV": 1.53}, "ground_state": {"method": "r²SCAN", "program": "dft", "energy_above_hull_meV_per_atom": 0, "magnetic_order": "none"}, "notes_on_the_results": {"notes": ["The bands have a gap of 1.53 eV, against a gap of 1.60 eV without spin–orbit coupling.", "Within 0.3 eV of their top, the valence bands have maxima at the zone-boundary point k = (1, 0, −0.5) (one valley), at the zone-boundary point k = (1, 0, −0.5) (one valley, 0.14 eV lower) and at the zone-boundary point k = (1, 0, −0.5) (one valley, 0.27 eV lower). Here k is in the reciprocal axes of the conventional cell. Valleys with a barrier of under 15 meV between them count as one.", "The undoped values hang on the gap, and the coefficient above all on the assumption that electrons and holes have the same relaxation time. At 900 K they hold only for a perfect crystal, since a real one's defects can outnumber so few carriers. At 900 K the coefficient can be tens of μV/K off, since the sums count no state over 18 kT from the Fermi level. At 300 and 600 K the gap is too wide for the sums to give them.", "The highest power factor is sought among the dopings of 10¹⁷ to 10²¹ per cm³ that give the coefficient the carriers' own sign, and leave the Fermi level within 0.5 eV of the gap. At 300, 600 and 900 K it is still rising at one of those limits. At 300 K its coefficient is under 100 μV/K in size, so the carriers' own conduction of heat would leave a poor thermoelectric."]}, "run_times": {"this_property": ["r²SCAN+SOC single point with band energies, 4 runs (8 atoms, 48 k-points): from 17 s (bands at 70 k-points) to 64 s (bands at 152 k-points) on 16 vCPUs (AMD EPYC), summing to 2.7 min.", "BoltzTraP2, band interpolation and Boltzmann transport (8 atoms, 20 bands, 440 irreducible k-points): 12 s on 4 vCPUs (Intel Xeon).", "BoltzTraP2, band interpolation and search for valleys (8 atoms, 20 bands, 440 irreducible k-points): 7 s on 4 vCPUs (Intel Xeon).", "Together these used 45 vCPU-minutes."]}}